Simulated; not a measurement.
{"formula": "Cs3AcPu2Se6", "space_group": "C2/m", "property": "electric field gradients and quadrupole couplings", "method": {"name": "r²SCAN+rVV10", "program": "dft", "known_error": "In our tests on 74 crystals, none a known magnet or with a U, 83 quadrupole couplings lay typically 10% from the measured ones, but small ones can be far off, and in four salts with nearly degenerate d orbitals Fe's Mössbauer splittings were mostly 1.6 to 3 times too large."}, "notes": ["The gradients are for atoms at rest. Vzz is the tensor's principal value of largest size. A coupling is the size of eQVzz/h, for the isotope's tabulated quadrupole moment Q (Stone, IAEA, INDC(NDS)-0833, 2021). A site's number counts its element's sites in the structure's order.", "Spin–orbit coupling is left out, which can move the gradients at and beside Pu. In our tests it moved some heavy elements' by next to nothing, and Bi's in Bi₂Se₃ by over half.", "We haven't compared a gradient at Ac with measurement, so the known error doesn't cover it.", "The remaining notes are on the crystal's structure and ground state.", "A partly filled 5f shell has several states in r²SCAN, and a calculation can end in one that is up to 0.1 eV per atom above the lowest, with another gap and another ranking of the magnetic orders.", "r²SCAN puts the filled 5f levels of plutonium too high and the empty ones too low, so the real gap may be much wider than r²SCAN's.", "With spin–orbit coupling a gap in r²SCAN+rVV10 is usually too narrow, so it needn't be nearer the real one than the gap without.", "r²SCAN+rVV10 can choose the wrong magnetic order, or give one to a crystal that really has none."], "caution": "The crystal's structure or ground state is in some doubt; see the notes after the results.", "structure": {"cell": {"a": 7.664, "b": 13.275, "c": 8.693, "beta": 107.15}, "sites": [["Cs", "2a", 0, 0, 0], ["Cs", "4g", 0, 0.3365, 0], ["Ac", "2d", 0, 0.5, 0.5], ["Pu", "4h", 0, 0.167, 0.5], ["Se", "4i", 0.216, 0, 0.6906], ["Se", "8j", 0.2379, 0.3262, 0.6921]], "relaxed_in": "r²SCAN+rVV10", "starting_structure": "a calculated one from the Alexandria database"}, "values": {"sites": {"Cs1": {"Vzz_1e21_V_per_m2": -12.4, "asymmetry": 0.07, "isotope": "133Cs", "quadrupole_coupling_size_MHz": 1.03, "highest_NQR_line_MHz": 0.22}, "Cs2": {"Vzz_1e21_V_per_m2": -11.9, "asymmetry": 0.01, "Vzz_axis": "at 42° to its shortest bond (to Se)", "isotope": "133Cs", "quadrupole_coupling_size_MHz": 0.991, "highest_NQR_line_MHz": 0.212}, "Ac": {"Vzz_1e21_V_per_m2": 15.4, "asymmetry": 0.04}, "Pu": {"Vzz_1e21_V_per_m2": null}, "Se1": {"Vzz_1e21_V_per_m2": -2.53, "asymmetry": 0.08}, "Se2": {"Vzz_1e21_V_per_m2": -2.45, "asymmetry": 0.15}}}, "ground_state": {"method": "r²SCAN+rVV10", "program": "dft", "energy_above_hull_meV_per_atom": 9, "magnetic_order": "antiferromagnetic"}, "notes_on_the_results": {"notes": ["In 10²¹ V/m², Vzz comes out as +10.3 (asymmetry 0.62) at Pu. That isn't given as a value, since the f shell may be partly filled, and this calculation can't be relied on for which of its orbitals are filled.", "The gradients are those of the magnetic state, whose order, uneven filling of the orbitals or slight distortion can give a site a gradient or an asymmetry that the structure's symmetry forbids. Where it makes a site's atoms differ, the largest is given. Vzz runs from −2.53 to +1.71 at Se1 and from −2.45 to +1.77 at Se2. An NQR line leaves out the hyperfine field of that order, which would split it.", "The remaining notes are on the crystal's structure and ground state.", "The ground state's moments on plutonium are the spins alone, without the orbital moments that spin–orbit coupling brings. The real moments on plutonium, and their order, may be quite different, or they may vanish.", "In its magnetic order, a distortion shifts atoms by up to 0.02 Å, which is averaged out in the structure that is given.", "The ground state's band edges weren't searched for again with spin–orbit coupling, so its gap with that may be too wide."]}, "run_times": {"this_property": ["r²SCAN+rVV10 single point with electric field gradients (48 atoms, 40 k-points, spin-polarised): 7.0 min on 32 vCPUs (Intel Xeon)."]}}